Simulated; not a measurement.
{"formula": "CeRh3B2", "space_group": "P6/mmm", "property": "electric field gradients and quadrupole couplings", "method": {"name": "r²SCAN", "program": "dft", "known_error": "In our tests on 74 crystals, none a known magnet or with a U, 83 quadrupole couplings lay typically 10% from the measured ones, but small ones can be far off, and in four salts with nearly degenerate d orbitals Fe's Mössbauer splittings were mostly 1.6 to 3 times too large."}, "notes": ["The gradients are for atoms at rest. Vzz is the tensor's principal value of largest size. A coupling is the size of eQVzz/h, for the isotope's tabulated quadrupole moment Q (Stone, IAEA, INDC(NDS)-0833, 2021).", "Spin–orbit coupling is left out, which can move the gradients at and beside Ce. In our tests it moved some heavy elements' by next to nothing, and Bi's in Bi₂Se₃ by over half.", "The gradients are those of the magnetic state, whose order, uneven filling of the orbitals or slight distortion can give a site a gradient or an asymmetry that the structure's symmetry forbids. Where it makes a site's atoms differ, the largest is given. An NQR line leaves out the hyperfine field of that order, which would split it.", "The remaining notes are on the crystal's structure and ground state.", "r²SCAN leaves the 4f electron of trivalent Ce at the Fermi level, which can make an insulator a metal. A partly filled 4f shell has several states in r²SCAN, and a calculation can end in one that is up to 0.1 eV per atom above the lowest.", "r²SCAN can give a metal moments that are too large, or that the real one lacks, and can choose the wrong order."], "caution": "Some of these results are doubtful; see the notes after them.", "values": {"sites": {"Ce": {"Vzz_1e21_V_per_m2": null}, "Rh": {"Vzz_1e21_V_per_m2": -2.72, "asymmetry": 0.01}, "B": {"Vzz_1e21_V_per_m2": -0.13, "asymmetry": 0.0, "Vzz_axis": "along c", "isotope": "11B", "quadrupole_coupling_size_MHz": 0.131, "highest_NQR_line_MHz": 0.065}}}, "structure": {"cell": {"a": 5.503, "c": 3.047}, "sites": [["Ce", "1a", 0, 0, 0], ["Rh", "3g", 0.5, 0, 0.5], ["B", "2c", "1/3", "2/3", 0]], "relaxed_in": "r²SCAN", "starting_structure": "a measured one from the Crystallography Open Database"}, "ground_state": {"method": "r²SCAN", "program": "dft", "energy_above_hull_meV_per_atom": 0, "magnetic_order": "ferromagnetic", "kind_of_order_is_decided_in_this_method": false}, "notes_on_the_results": {"notes": ["In 10²¹ V/m², Vzz comes out as +21.1 (asymmetry 0.00) at Ce. That isn't given as a value, since the f shell may be partly filled, and this calculation can't be relied on for which of its orbitals are filled.", "By Löwdin's projections, B's p orbital along the axis of Vzz holds 0.84 electrons, and the two across it 0.83 each on average. These counts move charge from anions to cations, so they compare only between sites with like neighbours, and to about 0.03 electron. In our tests an imbalance of under 0.2 electron followed the gradient poorly.", "At Rh, a coarser mesh of k-points may change the gradient by up to a quarter, or by 0.04 × 10²¹ V/m² where it is small.", "The remaining notes are on the crystal's structure and ground state.", "The magnetic order is undecided, since the lowest states are too close to rank with confidence."]}, "run_times": {"this_property": ["r²SCAN single point with electric field gradients, 2 runs (6 atoms, spin-polarised): 46 s (3,024 k-points) and 77 s (6,075 k-points) on 16 vCPUs (AMD EPYC).", "r²SCAN single point (6 atoms, 1,600 k-points, spin-polarised): 76 s on 4 vCPUs (AMD EPYC).", "Together these used 38 vCPU-minutes."]}}